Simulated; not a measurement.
{"formula": "Ba2MgBi2", "space_group": "Ibam", "property": "refractive index and optical absorption", "method": {"name": "r²SCAN with spin–orbit coupling, by independent particles, with the shift that would give HSE06's gap without the coupling, and without excitons, local fields or phonons", "program": "dft", "known_error": "In our tests it missed 15 measured gaps of compounds of Tl, Pb or Bi by 0.4 eV on average, mostly too low, and eight refractive indices were 4% too high."}, "notes": ["Each transition is smeared by 0.1 eV, which limits how well an onset is placed.", "The remaining notes are on the crystal's structure and ground state.", "The ground state's two gaps alone don't show whether spin–orbit coupling has inverted the bands.", "Without spin–orbit coupling, the gap in r²SCAN+rVV10 of a compound of Pb, Bi or Po can be far wider than the real one, as it is in PbTe and Bi₂Te₃.", "With spin–orbit coupling a gap in r²SCAN+rVV10 is usually too narrow, unless the bands are inverted, so it needn't be nearer the real one than the gap without."], "structure": {"cell": {"a": 7.52, "b": 14.541, "c": 7.16}, "sites": [["Ba", "8j", 0.191, 0.3597, 0], ["Mg", "4a", 0, 0, 0.25], ["Bi", "8j", 0.2161, 0.1145, 0]], "relaxed_in": "r²SCAN+rVV10", "starting_structure": "a guess, made by putting other elements into another crystal's structure, and relaxing or resizing it with learned potentials"}, "values": {"refractive_index_at_long_wavelengths": 3.29, "electronic_permittivity": 10.9, "refractive_index_at_589_nm": 3.51, "refractive_index_at_589_nm_by_polarisation": {"along a": 3.69, "along b": 3.5, "along c": 3.32}, "birefringence_at_long_wavelengths": 0.168, "birefringence_at_589_nm": 0.364, "abbe_number": null, "onset_of_direct_absorption_at_1_per_μm_eV": 0.98, "onset_above_band_gap_eV": 0.38, "onset_of_direct_absorption_at_10_per_μm_eV": 1.53, "direct_absorption_at_589_nm_per_μm": 26, "efficiency_of_an_ideal_solar_cell_0.5_μm_thick_by_direct_absorption_percent": 14.8}, "ground_state": {"method": "r²SCAN+rVV10", "program": "dft", "energy_above_hull_meV_per_atom": 0, "magnetic_order": "none"}, "notes_on_the_results": {"notes": ["Every transition is moved up by 0.19 eV, which without the coupling would make the least direct gap 1.06 eV, as in HSE06. The coupling narrows r²SCAN's least direct gap by 0.27 eV, to 0.61 eV, which the shift makes 0.79 eV. It narrows r²SCAN's band gap by 0.46 eV, and the same change turns the 1.06 eV in HSE06 into 0.60 eV.", "Some polarisation reaches 1 per μm at 0.91 eV, and at 1.05 eV all of them do, a spread of 0.14 eV. By axis, it is first reached at 1.05 eV along a, 1.03 eV along b and 0.91 eV along c.", "Up to 8 eV, the mean ε₂, smoothed by 0.1 eV, has a peak of 12 at 3.3 eV.", "Light of 589 nm lies above the direct gap, so the index there is the real part of a complex one, which we haven't tested and which can change fast with the wavelength. The mean index doesn't rise from 656 nm to 486, where it is 3.71 and 3.49, so it has no Abbe number.", "Sunlight (AM1.5G) offers 62.4 mA/cm² above the band gap of 0.60 eV, of which a film 500 nm thick on a mirror, with no reflection at its front, absorbs 49.9 by direct transitions. With only the radiative loss of a perfect absorber with that gap, a film's efficiency would be 14.8%.", "Without the coupling, by the same functional and shift, absorption would reach 1 per μm at 1.18 eV, which is 0.12 eV above its band gap of 1.06 eV; the spread between polarisations would be 0.30 eV; at 589 nm the absorption would be 19 per μm and the index 4.02; a film's efficiency would be 28.6%."]}, "run_times": {"this_property": ["r²SCAN single point, 2 runs (10 atoms): 9 s (32 k-points) and 15 s (96 k-points) on 4 vCPUs (AMD EPYC).", "r²SCAN single point with band energies (10 atoms, 72 k-points, bands at 80 k-points): 12 s on 16 vCPUs (AMD EPYC).", "r²SCAN single point with band energies (10 atoms, 72 k-points, bands at 18 k-points): 17 s on 4 vCPUs (AMD EPYC).", "HSE06 single point with band energies (10 atoms, 48 k-points, bands at 5 k-points): 32 s on 16 vCPUs (AMD EPYC).", "r²SCAN+SOC single point with band energies (10 atoms, 48 k-points, with a search for the band edges over many further k-points): 14 s on 16 vCPUs (AMD EPYC).", "r²SCAN+SOC ground state and band symmetries (10 atoms, 4×4×4 k-mesh): 68 s on 16 vCPUs (AMD EPYC).", "r²SCAN+SOC single point with independent-particle optics (10 atoms, 147 k-points, 1,176-point k-mesh for the optics, 292 bands): 8.3 min on 16 vCPUs (AMD EPYC).", "r²SCAN single point with independent-particle optics (10 atoms, 147 k-points, 1,176-point k-mesh for the optics, 146 bands): 57 s on 16 vCPUs (AMD EPYC).", "r²SCAN single point with independent-particle optics (10 atoms, 96 k-points, 48-point k-mesh for the optics, 146 bands, k·p interpolation between the k-points): 93 s on 4 vCPUs (AMD EPYC).", "Together these used 3.2 vCPU-hours."]}}